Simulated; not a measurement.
{"formula": "KMgF3", "space_group": "Pm-3m", "property": "point defect", "of": {"defect": "S on F's site"}, "method": {"name": "r²SCAN supercell at one k-point, searched from several starting structures in PBEsol, relaxed in VASP, given its energies by single points in our DFT code, corrected for its size, and set against HSE06's band edges", "program": "VASP 6.6.1 for the supercells' structures, with our DFT code for their energies, our DFT code for the band edges and the permittivity, and pydefect 0.10.1 for the correction", "known_error": "Twenty-four acceptors' levels were 0.26 eV from measured ones on average, and mostly too deep; formation energies were 0.5 eV off for Schottky and Frenkel pairs, nearly all in halides, and a like calculation of neutral oxygen vacancies was 0.8 eV off. All those tests but the oxygen vacancies' had VASP's energies for the supercells, and not our DFT code's. The cells weren't relaxed again in our DFT code, which would usually change the energies only slightly. A capture's relaxation and emission peak are more sensitive to that."}, "notes": ["The remaining notes are on the crystal's structure and ground state.", "The gap of a halide in r²SCAN is typically 25 to 35% too narrow, by our tests."], "structure": {"cell": {"a": 3.981}, "sites": [["K", "1a", 0, 0, 0], ["Mg", "1b", 0.5, 0.5, 0.5], ["F", "3c", 0, 0.5, 0.5]], "relaxed_in": "r²SCAN", "starting_structure": "a measured one from the Crystallography Open Database"}, "values": {"host_band_gap_eV": 9.61, "stable_charges": [3, 2, 1, 0, -1], "further_charges_may_be_stable": true, "transition_levels": [{"charges": "+3/+2", "above_valence_band_eV": 1.55, "below_conduction_band_eV": 8.05}, {"charges": "+2/+1", "above_valence_band_eV": 1.83, "below_conduction_band_eV": 7.77}, {"charges": "+1/0", "above_valence_band_eV": 2.96, "below_conduction_band_eV": 6.64}, {"charges": "0/-1", "above_valence_band_eV": 5.23, "below_conduction_band_eV": 4.38}], "formation_energy_with_fermi_level_at_valence_band_top_eV": {"+3": -3.13, "+2": -1.57, "+1": 0.26, "0": 3.22, "-1": 8.45}, "formation_energy_with_fermi_level_in_mid_gap_eV": 3.22, "growth_for_these_energies": {"favours_the_defect": "most", "chemical_potentials_from_elements_at_0_K_eV": {"S": -0.09, "F": -4.12}, "in_equilibrium_with": ["solid KS₂ (structure by analogy)", "solid MgS from the Materials Project"]}, "unpaired_electrons": {"+3": 0, "+2": 1, "+1": 2, "0": 1, "-1": 0}, "capture_of_a_carrier": {"charge_before": -1, "captures": "hole", "zero_phonon_line_eV": 5.23, "relaxation_energy_eV": 1.22, "mean_phonon_energy_meV": 55, "huang_rhys_factor": 22.3, "classical_barrier_to_nonradiative_capture_eV": 3.29, "emission_peak_if_radiative_eV": 4.01, "emission_width_at_300_K_eV": 0.69}}, "ground_state": {"method": "r²SCAN", "program": "our DFT code", "energy_above_hull_meV_per_atom": 0, "magnetic_order": "none"}, "notes_on_the_results": {"notes": ["Charges from +3 to −1 were calculated, in a supercell of 60 atoms whose images lie 9.8 Å apart. There, at one mean-value k-point, away from Γ, VASP relaxed 17 defect structures with PBEsol, and then, with r²SCAN, the best at each charge that the defect held. A relaxation stops, often at its first step in the second functional, once it is predicted to gain under 4 meV more in the first or 8 meV in the second, and that gain is counted. One that runs out of steps may have up to 50 meV left. The size correction (after Kumagai and Oba) uses a static permittivity of 6.2.", "Aligned by the mean electrostatic potential, HSE06's valence-band top lies 1.09 eV below r²SCAN's, and its conduction-band bottom 0.22 eV above r²SCAN's, whose gap is 8.30 eV with the supercell's settings. Unless it is said below, a deep level stays put while those edges move, so its depth changes by that edge's shift.", "The formation energies and levels are from single points in our DFT code with r²SCAN, at the same k-point, on the structures that VASP relaxed: the perfect cell's and the defect's at charges of +3, +2, +1, 0 and −1. The elements' energies are our DFT code's too, as the chemical potentials are. The structures, the spins, the orbitals that decide which states count and the relaxation that follows a capture are VASP's. So are r²SCAN's own gap and band edges above, and the energy by which the perfect crystal traps a carrier, which therefore compares only roughly with the energies here.", "At a charge of −1, it has 2 Mg at 2.22 Å and 4 K at 2.89 Å, where F had 2 Mg at 1.99 Å and 4 K at 2.81 Å. At a charge of 0, with one unpaired electron and 78% of the atoms' spin on one S, it has 2 Mg at 2.29 Å and 4 K at 2.94 Å, where F had 2 Mg at 1.99 Å and 4 K at 2.81 Å. At a charge of +1, with two unpaired electrons and 75% of the atoms' spin on one S, it has 2 Mg at 2.35 Å, 4 F at 2.77 Å and 4 K at 3.01 Å, where F had 2 Mg at 1.99 Å, 4 K at 2.81 Å and 4 F at 2.81 Å. At a charge of +2, with one unpaired electron and 74% of the atoms' spin on one S, it has 2 F at 1.89 Å, where F had 2 Mg at 1.99 Å and 4 K at 2.81 Å (of which 4 K are now 3.03 to 3.07 Å away and 2 Mg are now 2.39 Å away), and 2 F atoms have moved 0.9 Å towards the defect's site. At a charge of +3, it has 3 F at 1.75 to 2.06 Å and 2 K at 2.62 to 2.99 Å, where F had 2 Mg at 1.99 Å and 4 K at 2.81 Å (of which 2 K are now 3.56 to 3.98 Å away and 2 Mg are now 2.64 to 2.68 Å away), and lies 1.1 Å off the site, and 2 F atoms have moved 0.9 to 1.0 Å towards the defect's site.", "At a charge of −1 the defect can capture a hole from the valence-band top, which frees 5.23 eV. The atoms then move, by 1.6 amu^½ Å in mass-weighted distance, and give 1.22 eV to phonons, so the emission peaks at 4.01 eV. Of that relaxation, 0.72 eV is the correction for the cell's size, mostly for the ions' polarisation beyond it. The motion and its forces are only those within the cell. By the forces that set off that motion, the phonons' mean energy is 55 meV, and so the Huang–Rhys factor is 22. That makes the band 0.61 eV wide at half its height in the cold, and 0.69 eV at 300 K. The two states' parabolas cross 3.3 eV up, which is the classical barrier to capture without light. Any error in HSE06's gap passes into these energies. Stiff modes rule the phonons' mean energy, so the Huang–Rhys factor is a lower bound. The hole is taken from its band's edge, though by this method it first traps itself in this crystal, by 1.33 eV, which would lower the zero-phonon line by as much. In our tests in GaN, this method's emission peaks were 0.15 to 0.9 eV too low.", "F₂ is taken as no richer than at 1000 K and 1 bar, and all else is at 0 K. With the Fermi level less than 1.04 eV above the valence-band top, or less than 1.15 eV below the conduction-band bottom, its energy is below zero, so it would form until it had pushed the Fermi level back.", "The size correction reaches 3.7 eV, so the energy at a charge of +3 and +2 is less sure. By this method, the last hole at a charge of +3 is bound hardly more deeply, if at all, than one that traps itself in the perfect crystal, which gains 1.33 eV with its self-interaction avoided. So it may belong or pass to the host, and that charge may not be stable. No charge more positive than +3 was calculated, though it may reach one, so a level may be missing, and the formation energy too high. Each charge's spin was chosen at a k-point that splits degenerate levels, and in PBEsol unless another came close there, so a higher one may be the true one. Only the nearest neighbours are listed, so longer bonds may be left out. HSE06 often makes so wide a gap too narrow, by a few tenths of an eV or, in the widest, by over 2 eV, so levels may lie further from one edge or both than is given, and one just inside the true gap may be missed. The edges' error also passes into the formation energies of charged states, and of those with a shallow or localised carrier."]}, "run_times": {"this_property": ["Our DFT code, r²SCAN single point (5 atoms, 128 k-points): 5 s on 4 vCPUs (AMD EPYC).", "Our DFT code, HSE06 single point with band energies (5 atoms, 5×5×5 k-mesh, bands at 1 k-point): 14 s on 16 vCPUs (AMD EPYC).", "Our DFT code, r²SCAN single point with band energies (5 atoms, 250 k-points, bands at 4 k-points): 5 s on 4 vCPUs (AMD EPYC).", "Our DFT code, r²SCAN DFPT Γ-point phonons, permittivity and Born charges with their ground state (5 atoms, 128 k-points, further k-points of its own for the field's response): 13 s on 4 vCPUs (AMD EPYC).", "pydefect, finite-size charge corrections, 20 runs: 2 to 3 s each on 4 vCPUs (AMD EPYC), summing to 53 s.", "Our DFT code, r²SCAN single point, 6 runs (60 atoms, 1 k-point): from 11 s to 81 s (spin-polarised) on 4 vCPUs (Intel Xeon), summing to 4.2 min.", "Its runs, timed or not, include those on the perfect crystal, and any on an element, but not those behind its hull of competing phases."]}}